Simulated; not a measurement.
{"formula": "La2Pt4Ga5", "space_group": "Fmmm", "property": "relaxed structure and formation energy", "method": {"name": "r²SCAN", "program": "our DFT code", "known_error": "On alloys and other crystals with few anions or none in our tests, it missed measured formation enthalpies by 0.05 eV per atom and volumes by 1.5% on average. Its competing phases and elements may have used any of our builds. Put on one zero, their energies agreed within 0.13 meV per atom in nine of ten, but about one magnetic run in fifty ended in another state."}, "notes": ["The values with spin–orbit coupling rest on a further run, with no atom moved. All the others leave it out. In our tests on six compounds, our DFT code and VASP differed by 0.01 eV per atom on average in the coupling's effect on the formation energy.", "The hull is built from a list of measured and predicted phases of these elements, in the same method. Most of those were relaxed by a learned potential and then loosely by DFT, which in a few left the potential's cell as it was.", "In our tests the cohesive energies of 22 transition metals missed by 0.4 eV per atom on average, and a compound carries its elements' errors in proportion.", "The states at the Fermi level are averaged over about 0.1 eV.", "A label such as Ga1 counts that element's sites, in the structure's order.", "The formation energy is relative to double hcp La, fcc Pt and α-Ga.", "Our list of phases has no other structure of this formula, so none was compared."], "structure": {"cell": {"a": 5.573, "b": 9.642, "c": 15.871}, "sites": [["La", "8i", 0, 0, 0.3628], ["Pt", "16m", 0, 0.1534, 0.1321], ["Ga", "4a", 0, 0, 0], ["Ga", "8e", 0.25, 0.25, 0], ["Ga", "8f", 0.25, 0.25, 0.25]], "relaxed_in": "r²SCAN", "before_relaxation": {"source": "a calculated one from the Alexandria database", "space_group": "Fmmm", "cell": {"a": 5.606, "b": 9.637, "c": 16.1}, "sites": [["La", "8i", 0, 0, 0.3651], ["Pt", "16m", 0, 0.1542, 0.132], ["Ga", "4a", 0, 0, 0], ["Ga", "8e", 0.25, 0.25, 0], ["Ga", "8f", 0.25, 0.25, 0.25]]}}, "values": {"formation_energy_eV_per_atom": -0.939, "energy_above_hull_meV_per_atom": 83, "cohesive_energy_eV_per_atom": 5.01, "band_gap_eV": 0.0, "states_at_fermi_level_per_eV_per_atom": 0.31, "unenhanced_sommerfeld_coefficient_mJ_per_K2_per_mol_of_atoms": 0.73, "density_g_per_cm3": 10.96, "volume_Å3_per_atom": 19.38, "magnetic_order": "none", "formation_energy_with_spin_orbit_eV_per_atom": -0.917, "band_gap_with_spin_orbit_eV": 0.0, "states_at_fermi_level_with_spin_orbit_per_eV_per_atom": 0.31, "dimensions_of_bonding": 3, "is_polar": false, "nearest_neighbours_Å": {"Pt–Ga": 2.51, "La–Pt": 3.16}, "neighbours": {"La": "6 Pt (4 at 3.16 and 2 at 3.34 Å) and 10 Ga (4 at 3.31, 4 at 3.53 and 2 at 3.54 Å)", "Pt": "5 Ga (2 at 2.51, 1 at 2.57 and 2 at 2.68 Å), 1 Pt at 2.96 Å and 3 La (2 at 3.16 and 1 at 3.34 Å)", "Ga1": "4 Pt at 2.57 Å, 4 Ga at 2.78 Å and 4 La at 3.54 Å [icosahedron]", "Ga2": "4 Pt at 2.68 Å, 4 Ga (2 at 2.78 and 2 at 2.79 Å) and 4 La at 3.53 Å", "Ga3": "4 Pt at 2.51 Å, 2 Ga at 2.79 Å and 4 La at 3.31 Å"}, "lowest_mixture_of_other_formulas": [{"formula": "LaPt2Ga2", "space_group": "P4/nmm", "share_of_atoms": 0.568, "formation_energy_eV_per_atom": -1.074, "structure_is_by_analogy": true}, {"formula": "La2Pt3Ga5", "space_group": "Ibam", "share_of_atoms": 0.227, "formation_energy_eV_per_atom": -1.019, "structure_is_from": "Alexandria"}, {"formula": "LaPt3Ga5", "space_group": "Pnma", "share_of_atoms": 0.204, "formation_energy_eV_per_atom": -0.878, "structure_is_by_analogy": true}], "energy_above_that_mixture_meV_per_atom": 83}, "notes_on_the_results": {"notes": ["DFT reaches this structure both by itself and after a learned potential has taken the relaxation's first steps. No distortion of lower symmetry was looked for, except any that an order of spins or orbitals brings, so the crystal may be unstable against one.", "No lower state came from starting with parallel spins."]}, "run_times": {"relaxation_and_ground_state": ["The learned potential PET-MAD, first guess at the structure, which DFT may not use (11 atoms): 10 s on 4 vCPUs (AMD EPYC).", "Our DFT code, r²SCAN single point, 6 runs (11 atoms): from 13 s (189 k-points, light settings) to 29 s (448 k-points) on 4 vCPUs, summing to 2.1 min.", "Our DFT code, r²SCAN relaxation (11 atoms, 192 k-points, 7 steps): 15 s on 16 vCPUs (AMD EPYC).", "Our DFT code, r²SCAN relaxation (11 atoms, 75 k-points, 5 steps): 12 s on 4 vCPUs (Intel Xeon).", "Our DFT code, r²SCAN single point with band energies (11 atoms, 245 k-points, bands at 200 k-points): 15 s on 16 vCPUs (AMD EPYC).", "Our DFT code, r²SCAN single point with density of states (11 atoms, 108 k-points, 864-point k-mesh for the density of states): 14 s on 16 vCPUs (AMD EPYC).", "Our DFT code, r²SCAN+SOC single point with density of states (11 atoms, 108 k-points, 864-point k-mesh for the density of states): 35 s on 16 vCPUs (AMD EPYC).", "Together these used 31 vCPU-minutes."]}}